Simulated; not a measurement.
{"formula": "MgMoF5", "space_group": "C2/c", "property": "magnetic ground state among collinear orders", "method": {"name": "r²SCAN+U (U = 2.7 eV on Mo)", "program": "dft", "known_error": "On oxides and halides with a U in our tests, it told rightly whether a magnet has a net moment or is an antiferromagnet in 158 of 184, missed measured ordered moments by 0.3 μB on average, and gave an order to 10 of 11 that really have none. Its competing phases and elements may have used one too. Put on one zero, their energies agreed within 0.13 meV per atom in nine of ten, but about one magnetic run in fifty ended in another state."}, "notes": ["The moments are spins alone, and a site's is that within a sphere whose radius is about 0.4 of its atom's shortest bond. That holds only a third to three quarters of a 4d or 5d ion's spin.", "A label such as F3 counts that element's sites, in the structure's order.", "The gap in r²SCAN+U may be too narrow, but a U on Mo or W can also open a gap in a crystal that is really a metal."], "caution": "Some of these results are doubtful; see the notes after them.", "structure": {"cell": {"a": 8.637, "b": 6.405, "c": 7.533, "beta": 115.15}, "sites": [["Mg", "4e", 0, 0.4783, 0.25], ["Mo", "4a", 0, 0, 0], ["F", "4e", 0, 0.1427, 0.25], ["F", "8f", 0.0198, 0.3112, 0.9488], ["F", "8f", 0.243, 0.4543, 0.3557]], "relaxed_in": "r²SCAN+U (U = 2.7 eV on Mo)", "starting_structure": "a calculated one from the Alexandria database"}, "values": {"magnetic_order": "antiferromagnetic", "kind_of_order_is_decided_in_this_method": true, "net_moment_μB_per_formula_unit": 0.0, "site_moments_μB": {"Mo": [1.71, -1.71], "F3": [0.04, -0.04]}, "list_of_orders": [{"order": "spins opposed in all of the Mo–Mo pairs at 3.78 Å, all at 5.38 Å and none at 5.41 Å", "energy_meV_per_magnetic_atom": -2.1}, {"order": "the ground state's order (spins opposed in all of the Mo–Mo pairs at 3.78 Å, none at 5.38 Å and all at 5.41 Å)", "energy_meV_per_magnetic_atom": -2.1}, {"order": "spins opposed in all of the Mo–Mo pairs at 3.78 Å, half at 5.38 Å and half at 5.41 Å", "energy_meV_per_magnetic_atom": -2.0}, {"order": "spins opposed in half of the Mo–Mo pairs at 3.78 Å, none at 5.38 Å and half at 5.41 Å", "energy_meV_per_magnetic_atom": -1.0}, {"order": "parallel spins", "energy_meV_per_magnetic_atom": 0}]}, "ground_state": {"method": "r²SCAN+U", "program": "dft", "energy_above_hull_meV_per_atom": 69}, "notes_on_the_results": {"notes": ["By their coarse meshes of k-points, the list's energies can be several meV off.", "Spins are opposed in all of the Mo–Mo pairs at 3.77 Å and in none at 5.38 Å. The spins form alternating (001) layers, 3.4 Å apart.", "This is the lowest state found from nine collinear starts. The list's distances and energies, per Mo, are from rougher runs with fewer k-points, on the structure relaxed from parallel spins. With the two compared states relaxed and with the full k-points, this state lies 2.4 meV per Mo below parallel spins. The order that is lowest in the list has no final run to set against this one, so the pattern of the opposed spins is in doubt. In rougher runs, whose k-points may differ, another magnetic order lies only 2.4 meV per Mo above the one that is given, and has a gap in r²SCAN+U that is about 0.3 eV narrower. The list leaves out further states, from −0.9 up."]}}